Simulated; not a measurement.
{"formula": "Mg3Ta2Al18", "space_group": "Fd-3m", "property": "surface energy and work function", "of": {"face": "(1 1 1)", "terminations": ["Mg, with 3 Al at 0.57 Å beneath it as cut", "3 Al, with 3 Al at 0.24 Å and 6 Al at 1.01 Å beneath it as cut"]}, "method": {"name": "r²SCAN on a slab", "program": "dft", "known_error": "In our r²SCAN tests, work functions were 0.2 eV too low on average and up to 0.7 (37 faces of 16 crystals), and five elements' mean surface energies within 21% of measurement; compounds' are untested."}, "notes": ["The surface stress is rough: in our test on one face of a metal, it went from 0.8 to 1.9 N/m with the mesh and the thickness.", "The cut breaks 22.4 Mg–Al (3.13 to 3.22 Å), 19.2 Al–Al (2.72 to 2.89 Å), 3.2 Ta–Al (2.61 Å) and 1.1 Mg–Mg (3.19 Å) bonds per nm², for the two new faces together.", "The slab's two sides differ, so its energy and stress are their means, and any pair of numbers is in the order of the terminations.", "The slab is bare and stoichiometric. A learned potential (PET-OMat) chose its cut and starting positions, from which r²SCAN relaxed it, with its middle held. A reconstruction may have been missed, and no other thickness was tried.", "The values leave out spin–orbit coupling."], "values": {"mean_surface_energy_J_per_m2": 1.15, "work_function_eV": [4.17, 4.6], "mean_tensile_surface_stress_averaged_over_directions_N_per_m": 2.1, "outer_atoms_move_out_from_slab_middle_A": [{"Mg": -0.35}, {"Al": -0.03}]}, "structure": {"origin_choice": 2, "cell": {"a": 14.723}, "sites": [["Mg", "8a", 0.125, 0.125, 0.125], ["Mg", "16c", 0, 0, 0], ["Ta", "16d", 0.5, 0.5, 0.5], ["Al", "48f", 0.4828, 0.125, 0.125], ["Al", "96g", 0.0593, 0.0593, 0.3231]], "relaxed_in": "r²SCAN", "starting_structure": "a calculated one from the Materials Project", "slab": {"atoms": 92, "thickness_A": 17.0, "surface_cell": {"a": 10.41, "b": 10.41, "gamma": 120.0}}}, "ground_state": {"method": "r²SCAN", "program": "dft", "energy_above_hull_meV_per_atom": 0, "magnetic_order": "none"}, "notes_on_the_results": {"notes": ["Another cut of this face gives 1.19 J/m², as the mean of its two sides."]}, "run_times": {"this_property": ["The learned potential PET-OMat, first guess at the structure, which DFT may not use (46 atoms): 10 s on 4 vCPUs (AMD EPYC).", "The learned potential PET-OMat, screening and relaxations of candidate slabs, 4 runs: from 67 s (at most 112 atoms, 1 face) to 5.0 min (at most 200 atoms, 4 faces) on 16 vCPUs, summing to 9.5 min.", "r²SCAN relaxation in a fixed cell, 6 runs (92 atoms, cell with vacuum): from 53 s (16 k-points, 6 steps) to 1.8 min (12 k-points, 6 steps) on 16 vCPUs (AMD EPYC), summing to 8.0 min.", "r²SCAN single point, 9 runs: from 51 s (92 atoms, 36 k-points, cell with vacuum) to 1.8 min (46 atoms, 312 k-points) on 16 vCPUs (AMD EPYC), summing to 12 min.", "Together these used 7.9 vCPU-hours.", "These runs were for 6 cuts of its faces together."]}}